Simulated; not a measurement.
{"formula": "Ti2GeSi3", "space_group": "Pmmn", "property": "phonon spectrum", "method": {"name": "harmonic phonons by finite displacements in r²SCAN", "program": "The DFT code for the forces and phonopy 4.13 for the interpolation, with our own scripts for the force constants and sums", "known_error": "In our tests on crystals that r²SCAN makes metals without moments, the entropy at 298 K was typically 2% from the measured one and at worst 13% too low (13 crystals), the highest optical frequency at Γ, without any longitudinal shift, typically 4% and at worst 14% (14), and the zone's boundary wasn't tested."}, "notes": ["The force constants are from frozen waves at 15 distinct wavevectors, on a superlattice that is at least 14 Å across.", "The electrons are smeared by 0.15 eV, which weakens any anomaly that comes from the Fermi surface.", "The sums over the modes are given whether or not the crystal survives to each temperature, and leave out anharmonicity, thermal expansion and the electrons' part.", "The k-points can move a metal's low modes far: in our tests a denser mesh raised one by half in one metal, and made a large imaginary one real in another.", "An instability that the Fermi surface causes between the calculated wavevectors could be missed, as could a weak one to a uniform strain.", "The Debye temperature is that of a Debye spectrum with the same mean frequency, and can lie far from the usual one, which rests on the sound waves.", "The dispersion's lines are in the reciprocal axes of the conventional cell, and run from Γ up to the wave that doubles the primitive cell. A point with * is interpolated, which is least sure for the lowest branches, and can make a real mode imaginary.", "Wavevectors q are in the reciprocal axes of the conventional cell."], "values": {"has_imaginary_modes": false, "highest_frequency_cm-1": 417, "optical_frequencies_at_gamma_cm-1": [100, 103, 106, 118, 127, 138, 161, 172, 183, 187, 202, 204, 227, 264, 278, 281, 289, 292, 296, 302, 307, 311, 315, 332, 338, 339, 340, 343, 351, 362, 363, 408, 408], "frequencies_at_zone_boundary_cm-1": {"q = (0, 0, 1/2)": [53, 57, 58, 61, 71, 72, 126, 148, 155, 167, 169, 171, 184, 204, 211, 225, 266, 278, 281, 288, 291, 299, 300, 304, 313, 314, 333, 339, 339, 340, 346, 350, 362, 363, 408, 408], "q = (1/2, 0, 0)": [104, 104, 181, 181, 202, 202, 214, 214, 234, 234, 238, 238, 252, 252, 266, 266, 285, 285, 294, 294, 310, 310, 313, 313, 316, 316, 318, 318, 331, 331, 342, 342, 344, 344, 366, 366], "q = (1/2, 0, 1/2)": [104, 104, 181, 181, 202, 202, 213, 213, 235, 235, 238, 238, 252, 252, 265, 265, 286, 286, 294, 294, 310, 310, 310, 310, 316, 316, 320, 320, 331, 331, 341, 341, 345, 345, 366, 366], "q = (0, 1/2, 0)": [133, 133, 153, 153, 182, 182, 202, 202, 215, 215, 245, 245, 247, 247, 275, 275, 283, 283, 287, 287, 300, 300, 312, 312, 314, 314, 316, 316, 321, 321, 343, 343, 346, 346, 409, 409], "q = (0, 1/2, 1/2)": [133, 133, 153, 153, 182, 182, 206, 206, 210, 210, 243, 243, 248, 248, 279, 279, 283, 283, 284, 284, 300, 300, 312, 312, 315, 315, 315, 315, 322, 322, 343, 343, 345, 345, 409, 409], "q = (1/2, 1/2, 0)": [136, 136, 137, 137, 159, 159, 201, 201, 202, 202, 203, 203, 242, 242, 243, 243, 253, 253, 264, 264, 280, 280, 288, 288, 316, 316, 337, 337, 365, 365, 394, 394, 398, 398, 417, 417], "q = (1/2, 1/2, 1/2)": [136, 136, 137, 137, 160, 160, 201, 201, 202, 202, 203, 203, 240, 240, 243, 243, 253, 253, 269, 269, 277, 277, 288, 288, 316, 316, 336, 336, 365, 365, 394, 394, 398, 398, 417, 417]}, "dispersion_cm-1": {"(ζ, 0, 0)": {"ζ = 0": [0, 0, 0, 100, 103, 106, 118, 127, 138, 161, 172, 183, 187, 202, 204, 227, 264, 278, 281, 289, 292, 296, 302, 307, 311, 315, 332, 338, 339, 340, 343, 351, 362, 363, 408, 408], "ζ = 1/4*": [93, 108, 119, 120, 148, 153, 159, 170, 196, 203, 219, 228, 230, 232, 253, 260, 264, 273, 275, 279, 289, 292, 294, 299, 306, 314, 327, 336, 336, 341, 349, 358, 361, 361, 393, 394], "ζ = 1/2": [104, 104, 181, 181, 202, 202, 214, 214, 234, 234, 238, 238, 252, 252, 266, 266, 285, 285, 294, 294, 310, 310, 313, 313, 316, 316, 318, 318, 331, 331, 342, 342, 344, 344, 366, 366]}, "(0, ζ, 0)": {"ζ = 0": [0, 0, 0, 100, 103, 106, 118, 127, 138, 161, 172, 183, 187, 202, 204, 227, 264, 278, 281, 289, 292, 296, 302, 307, 311, 315, 332, 338, 339, 340, 343, 351, 362, 363, 408, 408], "ζ = 1/4": [97, 107, 116, 122, 142, 156, 158, 162, 200, 200, 205, 213, 226, 242, 244, 255, 266, 269, 271, 277, 281, 297, 300, 301, 304, 324, 325, 330, 334, 341, 346, 352, 354, 366, 403, 409], "ζ = 1/2": [133, 133, 153, 153, 182, 182, 202, 202, 215, 215, 245, 245, 247, 247, 275, 275, 283, 283, 287, 287, 300, 300, 312, 312, 314, 314, 316, 316, 321, 321, 343, 343, 346, 346, 409, 409]}, "(0, 0, ζ)": {"ζ = 0": [0, 0, 0, 100, 103, 106, 118, 127, 138, 161, 172, 183, 187, 202, 204, 227, 264, 278, 281, 289, 292, 296, 302, 307, 311, 315, 332, 338, 339, 340, 343, 351, 362, 363, 408, 408], "ζ = 1/4*": [28, 30, 37, 80, 86, 103, 119, 135, 156, 158, 172, 179, 183, 204, 208, 226, 264, 278, 281, 288, 291, 297, 301, 306, 312, 315, 332, 338, 339, 340, 344, 350, 362, 363, 408, 408], "ζ = 1/2": [53, 57, 58, 61, 71, 72, 126, 148, 155, 167, 169, 171, 184, 204, 211, 225, 266, 278, 281, 288, 291, 299, 300, 304, 313, 314, 333, 339, 339, 340, 346, 350, 362, 363, 408, 408]}}, "density_of_states": {"bin_width_cm-1": 25, "percent_of_modes": [0, 0, 0, 1, 4, 5, 6, 6, 8, 9, 10, 13, 12, 10, 7, 4, 4]}, "mean_frequency_cm-1": 265, "mean_frequency_by_element_cm-1": {"Ti": 261, "Ge": 188, "Si": 293}, "debye_temperature_of_the_mean_frequency_K": 507, "widest_gap_cm-1": 0, "zero_point_energy_meV_per_atom": 49.2, "vibrational_free_energy_meV_per_atom": {"50 K": 49, "100 K": 48, "200 K": 38, "298 K": 20, "600 K": -77, "1000 K": -263}, "vibrational_entropy_J_per_K_mol_atoms": {"50 K": 0.7, "100 K": 4.3, "200 K": 14.0, "298 K": 22.1, "600 K": 38.2, "1000 K": 50.7}, "isochoric_heat_capacity_J_per_K_mol_atoms": {"50 K": 2.1, "100 K": 9.2, "200 K": 18.4, "298 K": 21.6, "600 K": 24.1, "1000 K": 24.6}, "isochoric_specific_heat_at_298_K_J_per_g_K": 0.514, "mean_on_site_force_constant_N_per_m": {"Ti": 204, "Ge": 175, "Si": 151}, "rms_displacement_along_one_axis_at_298_K_Å": {"Ti": 0.059, "Ge": 0.068, "Si": 0.07}, "rms_displacement_along_one_axis_at_0_K_Å": {"Ti": 0.039, "Ge": 0.038, "Si": 0.048}, "rms_displacement_by_axis_at_298_K_Å": {"Ti": {"a": 0.058, "b": 0.059, "c": 0.06}, "Ge": {"a": 0.063, "b": 0.059, "c": 0.08}, "Si": {"a": 0.067, "b": 0.065, "c": 0.077}}}, "structure": {"origin_choice": 2, "cell": {"a": 3.553, "b": 3.582, "c": 13.816}, "sites": [["Ti", "2a", 0.25, 0.25, 0.1443], ["Ti", "2b", 0.25, 0.75, 0.3567], ["Ge", "2a", 0.25, 0.25, 0.8074], ["Si", "2a", 0.25, 0.25, 0.4999], ["Si", "2b", 0.25, 0.75, 0], ["Si", "2b", 0.25, 0.75, 0.6856]], "relaxed_in": "r²SCAN", "starting_structure": "an ordered model of a disordered alloy, made by putting other elements into a structure from the Materials Project or the Crystallography Open Database and relaxing it with the learned potential PET-OMat"}, "ground_state": {"method": "r²SCAN", "program": "dft", "energy_above_hull_meV_per_atom": 38, "magnetic_order": "none"}, "notes_on_the_results": {"notes": ["The zone's boundary is listed only where a wave doubles the cell. The softest mode there has 43% of its kinetic energy on Ge, 33% on Ti and 23% on Si, and moves the atoms mostly along a.", "The spectrum has no gap wider than 6 cm⁻¹."]}, "run_times": {"this_property": ["r²SCAN single point, 114 runs: from 13 s (12 atoms, 640 k-points) to 6.0 min (48 atoms, 160 k-points) on 16 vCPUs (AMD EPYC), summing to 5.0 h.", "phonopy, phonon spectrum and thermal properties from given force constants (12 atoms): 2 s on 4 vCPUs (AMD EPYC).", "phonopy, phonon density of states from given force constants (12 atoms): 2 s on 4 vCPUs (AMD EPYC).", "phonopy, phonon dispersion from given force constants (12 atoms): 2 s on 4 vCPUs (AMD EPYC).", "Together these used 79 vCPU-hours."]}}